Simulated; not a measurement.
{"formula": "Y3Rh4As4", "space_group": "Immm", "property": "electric field gradients and quadrupole couplings", "method": {"name": "r²SCAN", "program": "dft", "known_error": "In our tests on 74 crystals, 83 quadrupole couplings of various elements lay typically 10% from the measured ones, and within 25% four times in five, though small ones can be far off."}, "notes": ["The gradients are for atoms at rest. Vzz is the tensor's principal value of largest size. A coupling is the size of eQVzz/h, for the isotope's tabulated quadrupole moment Q (Stone, IAEA, INDC(NDS)-0833, 2021). A site's number counts its element's sites in the structure's order."], "caution": "Some of these results are doubtful; see the notes after them.", "values": {"sites": {"Y1": {"Vzz_1e21_V_per_m2": 1.9, "asymmetry": 0.01}, "Y2": {"Vzz_1e21_V_per_m2": 0.49, "asymmetry": 0.08}, "Rh": {"Vzz_1e21_V_per_m2": 4.27, "asymmetry": 0.9}, "As1": {"Vzz_1e21_V_per_m2": 11.6, "asymmetry": 0.56, "Vzz_axis": "along b", "isotope": "75As", "quadrupole_coupling_size_MHz": 87.6, "highest_NQR_line_MHz": 46.1}, "As2": {"Vzz_1e21_V_per_m2": 1.4, "asymmetry": 0.73, "Vzz_axis": "along b", "isotope": "75As", "quadrupole_coupling_size_MHz": 10.5, "highest_NQR_line_MHz": 5.7}}}, "structure": {"cell": {"a": 4.068, "b": 7.096, "c": 13.618}, "sites": [["Y", "2a", 0, 0, 0], ["Y", "4j", 0.5, 0, 0.3752], ["Rh", "8l", 0, 0.2972, 0.3219], ["As", "4h", 0, 0.2079, 0.5], ["As", "4i", 0, 0, 0.2175]], "relaxed_in": "r²SCAN", "starting_structure": "a calculated one from the Alexandria database"}, "ground_state": {"method": "r²SCAN", "program": "dft", "energy_above_hull_meV_per_atom": 47, "magnetic_order": "none"}, "notes_on_the_results": {"notes": ["By Löwdin's projections, As1's p orbital along the axis of Vzz holds 1.15 electrons, and the two across it 1.32 each on average; As2's p orbital along the axis of Vzz holds 1.19 electrons, and the two across it 1.20 each on average. These counts move charge from anions to cations, so they compare only between sites with like neighbours, and to about 0.03 electron. In our tests an imbalance of under 0.2 electron followed the gradient poorly.", "At Y1, Y2 and Rh, a coarser mesh of k-points may change the gradient by up to a quarter, or by 0.04 × 10²¹ V/m² where it is small.", "Where the asymmetry is near 1, Vzz's sign and axis say little."]}, "run_times": {"this_property": ["r²SCAN single point with electric field gradients (11 atoms, 1,024 k-points): 15 s on 16 vCPUs (AMD EPYC).", "r²SCAN single point with electric field gradients (11 atoms, 480 k-points): 28 s on 4 vCPUs (AMD EPYC).", "r²SCAN single point (11 atoms, 480 k-points): 46 s on 4 vCPUs (AMD EPYC).", "Together these used 8.9 vCPU-minutes."]}}